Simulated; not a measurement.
{"formula": "Sb2Te2Se", "space_group": "R-3m", "property": "relaxed structure and ground state", "method": {"name": "rVV10", "program": "VASP 6.6.1", "in_general": "The crystal is relaxed with density functional theory in VASP, a plane-wave PAW code, using rVV10, a nonlocal van der Waals functional, with spin. DFT starts from a learned potential's guess (PET-MAD or PET-OMat) where that lies near the starting structure, and from the starting structure too where the guess goes far. A few collinear magnetic orders are tried wherever a moment survives, and the relaxation keeps the starting symmetry unless such an order lowers it. All this is at 0 K, for perfectly ordered crystals, without zero-point energy, spin–orbit coupling or a Hubbard U. VASP gives the energies, forces and stresses, and our own optimiser moves the atoms and the cell, with the stress corrected for the finite cutoff."}, "structure": {"cell": {"a": 4.302, "c": 30.469}, "sites": [["Sb", "6c", 0, 0, 0.3932], ["Te", "6c", 0, 0, 0.2157], ["Se", "3a", 0, 0, 0]], "relaxed_in": "rVV10", "starting_structure": "a measured one from the Crystallography Open Database", "before_relaxation": {"space_group": "R-3m", "cell": {"a": 4.188, "c": 29.937}, "sites": [["Sb", "6c", 0, 0, 0.3942], ["Te", "6c", 0, 0, 0.2146], ["Se", "3a", 0, 0, 0]]}}, "values": {"volume_Å3_per_atom": 32.56, "density_g_per_cm3": 5.89, "formation_energy_eV_per_atom": -0.173, "band_gap_eV": 0.0, "magnetic_order": "none"}, "measured": ["Measured at 302 K: a = 4.188 Å and c = 29.937 Å (Anderson and Krause, Acta Crystallographica B, 1974; COD 9007591). The relaxed volume is 7.4% larger. In the measured cell, the relaxed fractional coordinates put every atom within 0.04 Å of its measured place."], "notes_on_the_results": {"notes": ["Relaxed Sb₂Te₂Se: space group R-3m, 5 atoms in the primitive cell, 32.56 Å³ per atom, 5.89 g/cm³", "Neighbours: Sb has 3 Te at 3.04 Å and 3 Se at 3.08 Å [SbTe₃Se₃ octahedron]. Te has 3 Sb at 3.04 Å. Se has 6 Sb at 3.08 Å.", "The strongest bonds, judged by their lengths, form layers, and the shortest contact between those is Te–Te at 3.89 Å.", "DFT ends in this structure both from the starting structure and from a learned potential's guess.", "Formation energy: −0.173 eV per atom, from rhombohedral Sb (space group R-3m), trigonal Te (space group P3_121) and trigonal Se (space group P3_121).", "Magnetism: no moments survive from a start with parallel spins.", "Band gap (rVV10): none, or under 0.05 eV, as the valence and conduction bands touch or nearly do. They are at most 0.01 eV apart, and the search goes no further. The density of states at the Fermi level, averaged over about 0.1 eV, is under 0.02 per eV per atom."]}, "run_times": {"this_calculation": ["VASP, rVV10 single point, 2 runs (5 atoms, 49 k-points, spin-polarised, light settings): 19 to 82 s each on 16 vCPUs (AMD EPYC).", "The learned potential PET-OMat, finite-difference Hessian to precondition DFT's relaxation, 5 runs (5 atoms): 8 to 10 s each on 4 vCPUs (AMD EPYC), summing to 46 s.", "VASP, rVV10 relaxation, 5 runs (5 atoms): from 66 s (50 k-points, 3 steps) to 3.0 min (64 k-points, 4 steps) on 16 vCPUs, summing to 8.5 min.", "VASP, rVV10 single point with band energies, 5 runs (5 atoms, 121 k-points): from 39 s (bands at 13 k-points) to 4.2 min (bands at 474 k-points) on 16 vCPUs (AMD EPYC), summing to 7.8 min.", "Together these used 4.9 vCPU-hours."]}}